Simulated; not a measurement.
{"formula": "CsRhP2S7", "space_group": "C2", "property": "relaxed structure and formation energy", "method": {"name": "r²SCAN+rVV10", "program": "dft"}, "notes": ["A learned potential took the relaxation's first steps, and DFT finished it. No distortion of lower symmetry was looked for, except any that an order of spins or orbitals brings, so the crystal may be unstable against one.", "The hull is built from a list of measured and predicted phases of these elements, in the same method. Most of those were relaxed by a learned potential and then loosely by DFT, which in a few left the potential's cell as it was.", "In our tests the cohesive energies of 22 transition metals missed by 0.4 eV per atom on average, and a compound carries its elements' errors in proportion.", "A label such as S1 counts that element's sites, in the structure's order.", "The formation energy is relative to bcc Cs, fcc Rh, black P (measured enthalpies usually start from red P or else from white P, which lies higher) and orthorhombic S₈.", "Our list of phases has no other structure of this formula, so none was compared.", "The gap in r²SCAN+rVV10 is typically 20 to 30% too narrow, by our tests."], "values": {"formation_energy_eV_per_atom": -0.624, "energy_above_hull_meV_per_atom": 7, "cohesive_energy_eV_per_atom": 3.83, "band_gap_eV": 1.58, "gap_is_direct": false, "least_direct_gap_eV": 1.73, "density_g_per_cm3": 3.17, "volume_Å3_per_atom": 24.84, "magnetic_order": "none", "dimensions_of_bonding": 3, "is_polar": true, "nearest_neighbours_Å": {"P–S": 2.01, "Rh–S": 2.38, "Cs–S": 3.51}, "neighbours": {"Cs": "12 S (8 at 3.51 to 3.66 and 4 at 4.16 to 4.21 Å) [2 more S at 4.67 Å]", "Rh": "6 S (2 at 2.38 and 4 at 2.40 Å) [RhS₆ octahedron, angles 82 to 101°]", "P": "4 S (1 at 2.01, 2 at 2.03 and 1 at 2.14 Å)", "S1": "2 P at 2.14 Å (110° apart) and 2 Cs at 3.51 Å", "S2": "1 P at 2.01 Å, 1 Rh at 2.38 Å (P–S–Rh 114°) and 1 Cs at 3.51 Å", "S3 and S4": "1 P at 2.03 Å, 1 Rh at 2.40 Å (P–S–Rh 88°) and 2 Cs (1 at 3.65 to 3.66 and 1 at 4.16 to 4.21 Å)"}, "shortest_distances_of_other_pairs_Å": {"Cs–P": 4.2}, "lowest_mixture_of_other_formulas": [{"formula": "Cs2P2S6", "space_group": "Immm", "share_of_atoms": 0.455, "formation_energy_eV_per_atom": -0.851, "structure_is_from": "the Materials Project"}, {"formula": "P2S7", "space_group": "P-1", "share_of_atoms": 0.237, "formation_energy_eV_per_atom": -0.174, "structure_is_from": "the Materials Project"}, {"formula": "Rh3S8", "space_group": "P2_1/c", "share_of_atoms": 0.194, "formation_energy_eV_per_atom": -0.525, "structure_is_by_analogy": true}, {"formula": "RhPS", "space_group": "Pca2_1", "share_of_atoms": 0.114, "formation_energy_eV_per_atom": -0.889, "structure_is_from": "Alexandria"}], "energy_above_that_mixture_meV_per_atom": 7}, "structure": {"cell": {"a": 8.696, "b": 9.481, "c": 6.676, "beta": 96.83}, "sites": [["Cs", "2a", 0, 0, 0], ["Rh", "2b", 0, 0.5868, 0.5], ["P", "4c", 0.2013, 0.2435, 0.5741], ["S", "2b", 0, 0.1145, 0.5], ["S", "4c", 0.1458, 0.4209, 0.7137], ["S", "4c", 0.1629, 0.6145, 0.2368], ["S", "4c", 0.173, 0.76, 0.6631]], "relaxed_in": "r²SCAN+rVV10", "before_relaxation": {"source": "a calculated one from the Open Quantum Materials Database", "space_group": "C2", "cell": {"a": 8.781, "b": 9.593, "c": 6.896, "beta": 96.84}, "sites": [["Cs", "2a", 0, 0, 0], ["Rh", "2b", 0, 0.5853, 0.5], ["P", "4c", 0.2023, 0.2438, 0.5721], ["S", "2b", 0, 0.117, 0.5], ["S", "4c", 0.1501, 0.4217, 0.7064], ["S", "4c", 0.1638, 0.6135, 0.2457], ["S", "4c", 0.1709, 0.7573, 0.6577]]}}, "notes_on_the_results": {"notes": ["Through its 6 S, Rh shares edges with 2 P, and corners with 2 P. Through its 4 S, P shares an edge with 1 Rh, and corners with 1 Rh and 1 P (P–S–P 110°). That count leaves out Cs.", "No moments survive from a start with parallel spins.", "The band gap is indirect, from a point near k = (0.52, 0, 0.09) to the zone-boundary point k = (0.5, 0.5, −0.5). The least direct gap lies at the zone-boundary point k = (0.5, 0.5, −0.5). Here k is in the reciprocal axes of the conventional cell."], "on_the_method": {"known_error": "On compounds with a large volume per atom in our tests, it missed measured formation enthalpies by 0.06 eV per atom and volumes by 1.7% on average. Its competing phases and elements may have used any of our builds. Put on one zero, their energies agreed within 0.13 meV per atom in nine of ten, but about one magnetic run in fifty ended in another state."}}, "run_times": {"relaxation_and_ground_state": ["The learned potential PET-MAD, first guess at the structure, which DFT may not use (11 atoms): 13 s on 4 vCPUs (AMD EPYC).", "r²SCAN+rVV10 single point (11 atoms, 36 k-points, spin-polarised): 22 s on 4 vCPUs (Intel Xeon).", "r²SCAN+rVV10 single point (11 atoms, 150 k-points): 11 s on 16 vCPUs (Intel Xeon).", "r²SCAN+rVV10 relaxation (11 atoms, 36 k-points, 7 steps): 17 s on 16 vCPUs (Intel Xeon).", "r²SCAN+rVV10 single point with band energies, 2 runs (11 atoms, 36 k-points): 5 s (bands at 59 k-points) and 18 s (bands at 91 k-points) on 16 vCPUs (AMD EPYC).", "Together these used 16 vCPU-minutes."]}}